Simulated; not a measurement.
{"formula": "BaSrMgSbAs", "space_group": "Cmc2_1", "property": "second-order optical susceptibility", "method": {"name": "r²SCAN perturbation theory to third order, for the electrons at low frequency with the ions held, on the structure from r²SCAN+rVV10", "program": "The DFT code, with our own scripts for the figures over directions", "known_error": "In our tests on CdTe, ZnGeP₂, GaAs and ZnO, whose gaps in r²SCAN are under 1.5 eV, the largest entries were 1.2, 1.2, 1.35 and 3.2 times those measured with infrared light (ZnO's by Zu et al., arXiv:2304.14532), and a smaller entry was far rougher."}, "notes": ["The response has local fields but no excitons, and keeps r²SCAN's own gap, which is about 1.1 eV on its k-mesh, though a mesh can miss the band edges.", "d is half of χ⁽²⁾, in Voigt's notation with x, y and z along a, b and c. Symmetry, and Kleinman's at low frequency, gives the entries that aren't listed, and all change sign in the inverted crystal.", "A powder's d is Kurtz and Perry's root mean square over orientations, which ignores phase matching. The largest d is a size, without its sign.", "The values leave out spin–orbit coupling.", "The remaining notes are on the crystal's structure and ground state.", "Without spin–orbit coupling, a narrow gap in r²SCAN+rVV10 of a compound of Sb, Te, Hg or Tl can be too wide as well as too narrow."], "values": {"powder_d_pm_per_V": 9.51, "largest_d_with_pump_and_harmonic_polarised_alike_pm_per_V": 11.3, "light_polarised_for_that_d": "at θ = 54° from z and φ = 90° from x", "d_pm_per_V": {"d32": -9.51, "d31": -9.43, "d33": -1.57}, "refractive_indices_for_light_polarised": {"along a": 2.939, "along b": 2.846, "along c": 2.913}, "miller_ratio_pm_per_V": 0.023}, "structure": {"cell": {"a": 4.587, "b": 16.967, "c": 8.522}, "sites": [["Ba", "4a", 0, 0.0499, 0], ["Sr", "4a", 0, 0.2108, 0.3582], ["Mg", "4a", 0, 0.4008, 0.1473], ["Sb", "4a", 0, 0.4358, 0.8065], ["As", "4a", 0, 0.1755, 0.7173]], "relaxed_in": "r²SCAN+rVV10", "starting_structure": "a calculated one from the Open Quantum Materials Database"}, "ground_state": {"method": "r²SCAN+rVV10", "program": "dft", "energy_above_hull_meV_per_atom": 50, "magnetic_order": "none"}, "notes_on_the_results": {"notes": ["Miller's ratio is the powder's d over the cube of the mean linear susceptibility. The run bounds its own numerical error at 0.18 pm/V in an entry of d."]}, "run_times": {"this_property": ["r²SCAN DFPT Raman tensors and χ⁽²⁾ with their ground state (10 atoms, 75 k-points, 600-point k-mesh for the density and further k-points of its own for the field's response): 7.7 min on 16 vCPUs (AMD EPYC)."]}}